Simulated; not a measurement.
{"formula": "Ba2SrSn2As4", "space_group": "C2/m", "property": "electric field gradients and quadrupole couplings", "method": {"name": "r²SCAN+rVV10", "program": "dft", "known_error": "In our tests on 74 crystals, 83 quadrupole couplings of various elements lay typically 10% from the measured ones, and within 25% four times in five, though small ones can be far off."}, "notes": ["The gradients are for atoms at rest. Vzz is the tensor's principal value of largest size. A coupling is the size of eQVzz/h, for the isotope's tabulated quadrupole moment Q (Stone, IAEA, INDC(NDS)-0833, 2021). A site's number counts its element's sites in the structure's order.", "Spin–orbit coupling is left out, which can move the gradients at and beside Sn. In our tests it moved some heavy elements' by next to nothing, and Bi's in Bi₂Se₃ by over half."], "caution": "Some of these results are doubtful; see the notes after them.", "structure": {"cell": {"a": 15.975, "b": 4.901, "c": 7.384, "beta": 107.54}, "sites": [["Ba", "4i", 0.1334, 0, 0.5709], ["Sr", "2a", 0, 0, 0], ["Sn", "4i", 0.3313, 0, 0.982], ["As", "4i", 0.2106, 0, 0.1907], ["As", "4i", 0.4765, 0, 0.2764]], "relaxed_in": "r²SCAN+rVV10", "starting_structure": "a calculated one from the Alexandria database"}, "values": {"sites": {"Ba": {"Vzz_1e21_V_per_m2": 4.93, "asymmetry": 0.4, "isotope": "137Ba", "quadrupole_coupling_size_MHz": 28.1, "highest_NQR_line_MHz": 14.4}, "Sr": {"Vzz_1e21_V_per_m2": -1.89, "asymmetry": 0.53, "isotope": "87Sr", "quadrupole_coupling_size_MHz": 13.9, "highest_NQR_line_MHz": 2.26}, "Sn": {"Vzz_1e21_V_per_m2": -18.1, "asymmetry": 0.53}, "As1": {"Vzz_1e21_V_per_m2": 15.4, "asymmetry": 0.87, "Vzz_axis": "along b", "isotope": "75As", "quadrupole_coupling_size_MHz": 116, "highest_NQR_line_MHz": 64.8}, "As2": {"Vzz_1e21_V_per_m2": 25.0, "asymmetry": 0.05, "Vzz_axis": "towards a neighbouring Sn", "isotope": "75As", "quadrupole_coupling_size_MHz": 188, "highest_NQR_line_MHz": 93.9}}}, "ground_state": {"method": "r²SCAN+rVV10", "program": "dft", "energy_above_hull_meV_per_atom": 115, "magnetic_order": "none"}, "notes_on_the_results": {"notes": ["By Löwdin's projections, As1's p orbital along the axis of Vzz holds 1.09 electrons, and the two across it 1.34 each on average; As2's p orbital along the axis of Vzz holds 0.99 electrons, and the two across it 1.41 each on average. These counts move charge from anions to cations, so they compare only between sites with like neighbours, and to about 0.03 electron. In our tests such counts followed large changes of a gradient, but not always those of about 10%.", "At Ba, Sr and Sn, a coarser mesh of k-points may change the gradient by up to a quarter, or by 0.04 × 10²¹ V/m² where it is small.", "Where the asymmetry is near 1, Vzz's sign and axis say little."]}, "run_times": {"this_property": ["r²SCAN+rVV10 single point with electric field gradients, 2 runs (9 atoms): 29 s (784 k-points) and 63 s (1,617 k-points) on 16 vCPUs (Intel Xeon).", "r²SCAN+rVV10 single point (9 atoms, 360 k-points): 33 s on 16 vCPUs (Intel Xeon).", "Together these used 33 vCPU-minutes."]}}